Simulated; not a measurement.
{"title": "CH₃* + H* → CH₄(g), at facing atoms of two dimer rows (Ge–CH₃ and Ge–H) on otherwise H-covered Ge(001)-2×1", "sort": "recombinative desorption", "process": "epitaxy on Ge from the vapour, or its doping, pretreatment or contamination", "equation": "CH₃* + H* → CH₄(g)", "surface": "H-covered Ge(001)-2×1: rows of dimers, eight to a cell. Each dangling bond bears H, except at the reacting site. The site is facing atoms of two dimer rows (Ge and Ge), of which the first bears CH₃ and the second H. In the equation, * marks a group on the surface.", "series": [{"series": "recombinative desorption, as the reaction changes (crystal: Ge; face: (001)-2×1; cover of the other sites: H; site: facing atoms of two dimer rows)", "what_changes": "the reaction", "here": "CH₃* + H* → CH₄(g), at facing atoms of two dimer rows (Ge–CH₃ and Ge–H)"}, {"series": "recombinative desorption, as the crystal changes (reaction: CH₃* + H* → CH₄(g); face: (001)-2×1; cover of the other sites: H; site: facing atoms of two dimer rows)", "what_changes": "the crystal", "here": "Ge, at facing atoms of two dimer rows (Ge–CH₃ and Ge–H)"}, {"series": "recombinative desorption, as the site changes (reaction: CH₃* + H* → CH₄(g); crystal: Ge; face: (001)-2×1; cover of the other sites: H)", "what_changes": "the site", "here": "at facing atoms of two dimer rows (Ge–CH₃ and Ge–H)"}, {"series": "recombinative desorption, as the cover of the other sites changes (reaction: CH₃* + H* → CH₄(g); crystal: Ge; face: (001)-2×1; at facing atoms of two dimer rows (Ge–CH₃ and Ge–H))", "what_changes": "the cover of the other sites", "here": "H"}, {"series": "recombinative desorption, as the site's atoms change (reaction: CH₃* + H* → CH₄(g); crystal: Ge; face: (001)-2×1; cover of the other sites: H; site: facing atoms of two dimer rows)", "what_changes": "the site's atoms", "here": "at facing atoms of two dimer rows (Ge–CH₃ and Ge–H)"}], "method": {"slab": "The slab has 7 atomic layers, and was built at the bulk's r²SCAN+rVV10 lattice constants. Its lowest two layers are held, as is the underside's ending of H. The top's reconstruction and cover were chosen, and weren't tested against others. For this record DFT relaxed all but the 64 held atoms of the slab's 163 (Ge₁₁₂CH₅₀), in a periodic cell of 16.00 by 16.00 Å at 90° (2.56 nm²) that is 25 Å high.", "dft": "Plane-wave PAW DFT in our DFT code, with a cutoff of 510 eV (around which the plane waves fade out), the single k-point (0.25, 0.25), Gaussian smearing of 0.02 eV and a dipole correction. Each gas is one molecule in a box, at the same cutoff. Structures were converged on r²SCAN+rVV10's own forces, to 0.03 eV/Å unless a doubt says otherwise, by our optimiser, in which a learned potential only chooses the next point. Each energy is then a single point with a search for lower electronic states, magnetic ones included. The values in HSE06-D3(BJ), rev-vdW-DF2 and RPBE are such single points on r²SCAN+rVV10's structures, and not those methods' own minima or saddles. RPBE has no dispersion term, so can put a state that dispersion binds, as it does a large adsorbed molecule, far too high.", "search": "Paths were searched with the potential PET-MAD (PET-MAD-S 1.6, learned from r²SCAN without spin), with D3(BJ) added. From 1 choice of reacting atoms it relaxed 98 poses with the bonds half made, tried to climb from 4 of them to saddles, and drove the bonds from 10 other starts, and found 14 paths, repeats included. 2 of the lowest paths were then tried in DFT. The record gives one that runs downhill from the gas if there is one, and otherwise the lowest, preferring those without side reactions. Each saddle has a negative curvature in DFT, and was followed down on both sides. A lower path, or another reaction altogether, may exist.", "clusters": "A value “on a cluster” is the slab's in HSE06-D3(BJ), plus the named method's less HSE06-D3(BJ)'s on CH22Ge11, which is cut from each structure around the reacting atoms, with H on its 16 cut bonds. A gas is its own cluster. Those runs are our DFT code's, all-electron and scalar-relativistic, with the functionals in x2c-TZVPPall with added diffuse functions, and with no counterpoise correction. Whatever the cluster leaves out, such as most of a molecule's binding by dispersion, stays the hybrid's. As a test of the cut, the change from r²SCAN+rVV10 to HSE06-D3(BJ) in the barrier differs by 0.01 eV between cluster and slab, or 0% of that value.", "zero_point_terms": "They are harmonic, from the vibrations of 15 atoms at and around the reacting bonds, with all the others held. Each is for r²SCAN+rVV10's own states, and needn't suit a method whose value is between others."}, "known_errors": ["This sort of step missed our check against measurements. Against 6 measured barriers to the desorption of H₂ from Si, Ge and diamond, and of HCl and HBr from Ge, with zero-point terms added and the lowest of our mechanisms for each, r²SCAN+rVV10 was off by 0.33 eV on average (15% of their mean size), and too high in 4. On the same structures the error was 0.34 eV (15%) in HSE06-D3(BJ), 0.43 eV (19%) in rev-vdW-DF2, 0.49 eV (21%) in RPBE. Of 8 differences over 0.3 eV between those cases, r²SCAN+rVV10 had the right sign in 8, and was off by 0.63 eV (39%) on average. Most of the references rest on desorption peaks with an assumed prefactor, and are uncertain by about 15%. The largest misses, on diamond, are each for one mechanism. ", "In 94 random steps of this kind, a second search with two to four times the tries found a path more than 0.1 eV lower, or one with no barrier, in 6, where barriers averaged 1.0 eV. Six slower ones hadn't ended, and neither search can find a mechanism that wasn't among its routes.", "On our structures, mostly of non-metals, VASP's single points repeated 133 of r²SCAN+rVV10's barriers to 0.008 eV on average (1% of their mean size), and 159 reaction energies to 0.012 eV (1%). A finer k-mesh moved such values by under 0.01 eV on average (under 1%), and by 0.17 eV at most.", "Energies are electronic ones, extrapolated to no smearing, with no zero-point, thermal or entropy terms and no spin–orbit coupling. They hold for this slab and coverage, and the slab's size wasn't varied for this case."], "reacting_bonds": {"site_and_mechanism": "the two groups join and leave", "bonds_to_form": ["C160–H159"], "bonds_to_break": ["Ge11–C160", "Ge10–H159"]}, "outcome": "One saddle was found on the path.", "values": [{"quantity": "barrier", "definition": "The energy of the saddle less that of the surface before the step.", "eV": {"r²SCAN+rVV10": 2.26, "HSE06-D3(BJ)": 2.41, "rev-vdW-DF2": 1.97, "RPBE": 2.15, "ωB97M-V on a cluster": 2.95}, "agreement": "The slab's 3 methods with dispersion span 0.44 eV, or 19% of r²SCAN+rVV10's value.", "zero_point_term_to_add_eV": {"r²SCAN+rVV10": -0.07}}, {"quantity": "reverse barrier", "definition": "The energy of the saddle less that of the path's end.", "eV": {"r²SCAN+rVV10": 1.07, "HSE06-D3(BJ)": 1.21, "rev-vdW-DF2": 0.94, "RPBE": 1.19, "ωB97M-V on a cluster": null}, "agreement": "The slab's 3 methods with dispersion span 0.27 eV, or 25% of r²SCAN+rVV10's value.", "zero_point_term_to_add_eV": {"r²SCAN+rVV10": -0.1}}, {"quantity": "reaction energy", "definition": "The energy of the products apart less that of the surface before the step. It's negative where the step releases energy. The surface after is the lowest of 3 relaxed forms.", "eV": {"r²SCAN+rVV10": 1.33, "HSE06-D3(BJ)": 1.39, "rev-vdW-DF2": 1.16, "RPBE": 0.84, "ωB97M-V on a cluster": null}, "agreement": "The slab's 3 methods with dispersion agree on the sign, and span 0.23 eV, or 17% of r²SCAN+rVV10's value. RPBE, without dispersion, has the same sign as r²SCAN+rVV10.", "zero_point_term_to_add_eV": {"r²SCAN+rVV10": 0.02}}, {"quantity": "reaction energy before anything leaves", "definition": "The energy of the path's end less that of the surface before the step.", "eV": {"r²SCAN+rVV10": 1.18, "HSE06-D3(BJ)": 1.2, "rev-vdW-DF2": 1.02, "RPBE": 0.97, "ωB97M-V on a cluster": null}, "agreement": "The slab's 3 methods with dispersion agree on the sign, and span 0.18 eV, or 15% of r²SCAN+rVV10's value. RPBE, without dispersion, has the same sign as r²SCAN+rVV10.", "zero_point_term_to_add_eV": {"r²SCAN+rVV10": 0.03}}, {"quantity": "desorption energy of what leaves", "definition": "The energy of the products apart less that of the path's end. It includes the surface's relaxation afterwards, and no barrier to it was searched for.", "eV": {"r²SCAN+rVV10": 0.15, "HSE06-D3(BJ)": 0.19, "rev-vdW-DF2": 0.13, "RPBE": -0.12, "ωB97M-V on a cluster": null}, "agreement": "The slab's 3 methods with dispersion agree on the sign, and span 0.06 eV, or 40% of r²SCAN+rVV10's value. RPBE, without dispersion, has the opposite sign to r²SCAN+rVV10.", "zero_point_term_to_add_eV": {"r²SCAN+rVV10": -0.02}}], "rate_constants": {"about": "log₁₀ of rates in s⁻¹ over one saddle at one site, by harmonic transition-state theory. Each takes its method's energies, and r²SCAN+rVV10's quantum vibrations of the atoms that the zero-point terms cover, with those under 50 cm⁻¹ raised to that. The spread is that of the methods with dispersion. It isn't the whole error, since tunnelling, other paths, anharmonic motion and the other atoms' entropy are left out. None is given where a barrier is too low for the theory, or from a molecule that the method binds by under 3kT. They haven't been checked against measurements, and aren't rates of growth or etching.", "tables": [{"of": "From the surface before the step over the saddle.", "rates": [{"celsius": 300, "log10_per_second": {"r²SCAN+rVV10": -6.4, "HSE06-D3(BJ)": -7.7, "rev-vdW-DF2": -3.8, "RPBE": -5.4, "ωB97M-V on a cluster": -12.4}, "spread_in_decades": 8.6}, {"celsius": 400, "log10_per_second": {"r²SCAN+rVV10": -3.5, "HSE06-D3(BJ)": -4.6, "rev-vdW-DF2": -1.3, "RPBE": -2.7, "ωB97M-V on a cluster": -8.6}, "spread_in_decades": 7.3}, {"celsius": 500, "log10_per_second": {"r²SCAN+rVV10": -1.3, "HSE06-D3(BJ)": -2.3, "rev-vdW-DF2": 0.6, "RPBE": -0.6, "ωB97M-V on a cluster": -5.8}, "spread_in_decades": 6.4}]}, {"of": "Backwards from the path's end over the saddle. The molecule can desorb instead, so this doesn't rank gases by how readily they react.", "rates": [{"celsius": 300, "log10_per_second": {"r²SCAN+rVV10": null, "HSE06-D3(BJ)": 0.4, "rev-vdW-DF2": null, "RPBE": null}}]}]}, "notes": ["ωB97M-V on a cluster gave no energy for the path's end and the surface after the step. A closed shell or a doublet on the cluster can't stand for the slab's spin."], "states": {"about": "All of these are r²SCAN+rVV10's, unless a key names another method. An atom's number is its place in the cell, and a bonded neighbour is any atom within about 1.3 times the sum of the covalent radii, which at a saddle can be a mere contact. Energies count from the surface before the step, with any arriving gas far away. An imaginary wavenumber is from DFT's curvature along a direction that the optimiser's model gave, so its size is a lower limit. Stiff vibrations are the harmonic ones above 1300 cm⁻¹, of the atoms around the reacting bonds alone. Bader's charges are left out where their basins were doubtful, and on a slab with covalent bonds between like atoms, where their signs can mislead. Löwdin's are on another scale, and are too positive by the electrons that their orbitals miss, as their mean shows. Atoms' moments are Hirshfeld's. A slab's gap and edges are those of the whole thin slab at its k-points, surface states and underside included, so they aren't the material's own. Those points omit Γ, so they can overstate even the slab's gap, and serve only to compare states. Where a molecule has no bound empty level, its LUMO is a state of its box. The dipole is the whole cell's, and is positive where its positive end is on top.", "in_order": [{"state": "the surface before the step", "is": "a minimum", "energy_eV": 0.0, "lengths_Å": {"C160–H159": 4.26, "Ge11–C160": 1.97, "Ge10–H159": 1.54}, "stiff_vibrations_per_cm": [1449, 1451, 2040, 2041, 2052, 3035, 3127, 3130], "bonded_neighbours_Å": {"Ge10": "H159 1.54, Ge26 2.45, Ge22 2.45, Ge9 2.50", "Ge11": "C160 1.97, Ge23 2.45, Ge27 2.45, Ge12 2.50", "H159": "Ge10 1.54", "C160": "H162 1.09, H163 1.09, H161 1.09, Ge11 1.97"}, "loewdin_charges_e": {"Ge10": 0.09, "Ge11": 0.3, "H159": -0.02, "C160": -0.68, "mean of all atoms": 0.03}, "gap_eV": {"r²SCAN+rVV10": 1.78, "HSE06-D3(BJ)": 2.17}, "band_edges_from_the_vacuum_eV": {"r²SCAN+rVV10": {"highest_filled": -5.04, "lowest_empty": -3.26}, "HSE06-D3(BJ)": {"highest_filled": -5.22, "lowest_empty": -3.05}}, "dipole_e_Å": 0.3}, {"state": "the path's start", "is": "a minimum", "energy_eV": 0.0, "lengths_Å": {"C160–H159": 4.25, "Ge11–C160": 1.97, "Ge10–H159": 1.54}}, {"state": "the saddle", "is": "a saddle", "energy_eV": 2.26, "lengths_Å": {"C160–H159": 1.47, "Ge11–C160": 2.53, "Ge10–H159": 1.78}, "angles_deg": {"Ge11–C160–H159": 158, "Ge10–H159–C160": 140}, "imaginary_wavenumber_per_cm": 1094, "stiff_vibrations_per_cm": [1357, 1379, 2043, 2049, 3077, 3257, 3273], "bonded_neighbours_Å": {"Ge10": "H159 1.78, Ge26 2.46, Ge22 2.46, Ge9 2.55", "Ge11": "Ge27 2.46, Ge23 2.46, Ge12 2.58", "H159": "Ge10 1.78", "C160": "H161 1.08, H163 1.08, H162 1.08"}, "loewdin_charges_e": {"Ge10": 0.04, "Ge11": 0.06, "H159": 0.08, "C160": -0.56, "mean of all atoms": 0.03}, "gap_eV": {"r²SCAN+rVV10": 0.99, "HSE06-D3(BJ)": 1.29}, "dipole_e_Å": 0.33}, {"state": "the path's end", "is": "a minimum", "energy_eV": 1.18, "lengths_Å": {"C160–H159": 1.09, "Ge11–C160": 3.96, "Ge10–H159": 3.5}, "bonded_neighbours_Å": {"Ge10": "Ge22 2.46, Ge26 2.46, Ge9 2.51", "Ge11": "Ge23 2.46, Ge27 2.46, Ge12 2.51", "H159": "C160 1.09", "C160": "H162 1.09, H159 1.09, H163 1.09, H161 1.09"}, "loewdin_charges_e": {"Ge10": 0.02, "Ge11": 0.02, "H159": 0.2, "C160": -0.64, "mean of all atoms": 0.03}, "moments_muB": {"cell": 0.0, "Ge11": 0.52, "Ge10": -0.52}, "gap_eV": {"r²SCAN+rVV10": 0.89, "HSE06-D3(BJ)": 1.22}, "dipole_e_Å": 0.19}, {"state": "the surface after the step", "is": "a minimum", "stiff_vibrations_per_cm": [2046, 2049], "bonded_neighbours_Å": {"Ge10": "Ge22 2.46, Ge26 2.46, Ge9 2.52", "Ge11": "Ge23 2.46, Ge27 2.46, Ge12 2.52"}, "loewdin_charges_e": {"Ge10": 0.02, "Ge11": 0.02, "mean of all atoms": 0.03}, "moments_muB": {"cell": 0.0, "Ge11": 0.54, "Ge10": -0.54}, "gap_eV": {"r²SCAN+rVV10": 0.88, "HSE06-D3(BJ)": 1.21}, "band_edges_from_the_vacuum_eV": {"r²SCAN+rVV10": {"highest_filled": -5.0, "lowest_empty": -4.12}, "HSE06-D3(BJ)": {"highest_filled": -5.15, "lowest_empty": -3.94}}, "dipole_e_Å": 0.15}, {"state": "the leaving gas", "is": "a molecule of CH₄", "lengths_Å": {"C160–H159": 1.09}, "bonded_neighbours_Å": {"H159": "C160 1.09", "C160": "H159 1.09, H163 1.09, H162 1.09, H161 1.09"}, "loewdin_charges_e": {"H159": 0.21, "C160": -0.65, "mean of all atoms": 0.04}, "homo_lumo_gap_eV": {"r²SCAN+rVV10": 9.74, "HSE06-D3(BJ)": 10.18}}]}, "structures": {"about": "Positions in Å of the reacting groups and the atoms that hold them, with the vacuum along +z. The slab is periodic in its plane, so two bonded atoms may be printed a cell apart. The minima and saddles are r²SCAN+rVV10's.", "the path's start": "Ge9 0.75 8.00 15.33; Ge10 3.25 8.00 15.33; Ge11 8.74 8.00 15.36; Ge12 11.24 8.00 15.33; Ge22 3.89 6.00 14.07; Ge23 8.12 6.01 14.07; Ge26 3.89 10.00 14.07; Ge27 8.12 9.99 14.07; H159 3.78 8.00 16.77; C160 8.01 8.00 17.19; H161 6.92 8.00 17.14; H162 8.34 7.11 17.72; H163 8.34 8.89 17.72", "the saddle": "Ge9 0.82 8.00 15.40; Ge10 3.37 8.00 15.38; Ge11 8.55 8.00 15.40; Ge12 11.14 8.00 15.42; Ge22 3.90 6.01 14.04; Ge23 8.11 6.02 14.02; Ge26 3.90 9.99 14.04; Ge27 8.12 9.98 14.02; H159 4.77 8.00 16.47; C160 6.25 8.00 16.43; H161 6.18 7.99 15.35; H162 6.39 7.07 16.96; H163 6.39 8.94 16.94", "the path's end": "Ge9 0.74 8.00 15.33; Ge10 3.25 8.00 15.37; Ge11 8.75 8.00 15.37; Ge12 11.27 8.00 15.33; Ge22 3.89 6.01 14.08; Ge23 8.11 6.01 14.08; Ge26 3.89 9.99 14.08; Ge27 8.11 9.99 14.08; H159 4.89 6.33 17.97; C160 5.92 6.38 17.62; H161 5.97 6.00 16.59; H162 6.56 5.76 18.25; H163 6.28 7.41 17.64"}, "run_times": ["relaxations with the learned potential PET-MAD and D3(BJ) (163 atoms): 61 s on 8 vCPUs (AMD EPYC).", "search for the step's paths with the learned potential PET-MAD and D3(BJ) (163 atoms): 860 s on 16 vCPUs (Intel Xeon).", "r²SCAN+rVV10 relaxation in our DFT code, with the learned potential PET-MAD choosing the steps, 4 runs (158 to 163 atoms): 113 to 876 s each on 16 vCPUs (AMD EPYC, Intel Xeon).", "r²SCAN+rVV10 single point in our DFT code, with a search for lower electronic states, 8 runs (158 to 163 atoms): 279 to 1,503 s each on 16 vCPUs (AMD EPYC, Intel Xeon).", "r²SCAN+rVV10 search for saddles and their ends in our DFT code, with the learned potential PET-MAD choosing the steps (163 atoms): 4,942 s on 16 vCPUs (AMD EPYC).", "r²SCAN+rVV10 relaxation of a molecule in our DFT code, with the learned potential PET-MAD choosing the steps (5 atoms): 18 s on 8 vCPUs (AMD EPYC).", "r²SCAN+rVV10 single point of a molecule in our DFT code, with a search for lower electronic states (5 atoms): 33 s on 8 vCPUs (AMD EPYC 9755).", "rev-vdW-DF2 single point of a molecule in our DFT code, with a search for lower electronic states (5 atoms): 14 s on 8 vCPUs (AMD EPYC 9755).", "RPBE single point of a molecule in our DFT code, with a search for lower electronic states (5 atoms): 7 s on 8 vCPUs (AMD EPYC 9755).", "HSE06-D3(BJ) single point of a molecule in our DFT code, with a search for lower electronic states (5 atoms): 15 s on 8 vCPUs (AMD EPYC 9755).", "rev-vdW-DF2 single point in our DFT code, with a search for lower electronic states (163 atoms): 272 s on 16 vCPUs (Intel Xeon).", "RPBE single point in our DFT code, with a search for lower electronic states (163 atoms): 513 s on 16 vCPUs (Intel Xeon).", "HSE06-D3(BJ) single point in our DFT code, with a search for lower electronic states (163 atoms): 38 s on one H100.", "rev-vdW-DF2 single points on 3 structures in our DFT code, with a search for lower electronic states (163 atoms): 2,854 s on 16 vCPUs (Intel Xeon).", "RPBE single points on 3 structures in our DFT code, with a search for lower electronic states (163 atoms): 727 s on 16 vCPUs (AMD EPYC).", "HSE06-D3(BJ) single points on 3 structures in our DFT code, with a search for lower electronic states (163 atoms): 118 s on one H100.", "r²SCAN+rVV10 force constants by finite differences in our DFT code, 4 runs (158 to 163 atoms): 2,784 to 8,653 s each on 16 vCPUs (AMD EPYC).", "r²SCAN+rVV10 force constants by finite differences in our DFT code (5 atoms): 102 s on 8 vCPUs (AMD EPYC 9755).", "single points of a molecule or a capped cluster in HSE06-D3(BJ), ωB97M-V, r²SCAN+rVV10, in a triple-zeta basis, in our DFT code, 2 runs (34 atoms): 63 s each on 16 vCPUs (AMD EPYC).", "single points of a molecule or a capped cluster in HSE06-D3(BJ), ωB97M-V, r²SCAN+rVV10, in a triple-zeta basis, in our DFT code (5 atoms): 3 s on 8 vCPUs (AMD EPYC)."]}